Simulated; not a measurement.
{"formula": "CrCo2Ir", "space_group": "P4/mmm", "property": "magnetic ground state among collinear orders", "method": {"name": "r²SCAN", "program": "dft", "known_error": "On metals of V to Ni other than oxides and halides in our tests, it told rightly whether a magnet has a net moment or is an antiferromagnet in 82 of 96, made strong magnets' net moments 14% too large on average, and gave moments to 13 of 22 that have no magnetic order. Its competing phases and elements may have used any of our builds. Put on one zero, their energies agreed within 0.13 meV per atom in nine of ten, but about one magnetic run in fifty ended in another state."}, "notes": ["The moments are spins alone, and a site's is that within a sphere whose radius is about 0.4 of its atom's shortest bond.", "The values with spin–orbit coupling rest on a further run, with no atom moved and the spins started along c. All the others leave it out.", "Moments that are too large can reverse the polarisation's sign, as they do in iron.", "r²SCAN puts the magnetic metals Cr, Fe and Co too low in energy beside many of their compounds, so one that has been made can seem unstable, most of all where that element is among its competing phases.", "In our tests r²SCAN made most magnetic metals' net moments too large, a few by over half. A weak moment can be several times too large, and even a large one may not be real."], "caution": "Some of these results are doubtful; see the notes after them.", "values": {"magnetic_order": "ferrimagnetic", "kind_of_order_is_decided_in_this_method": true, "net_moment_μB_per_formula_unit": 0.76, "magnetisation_T": 0.18, "site_moments_μB": {"Cr": -2.84, "Co": 1.75, "Ir": 0.51}, "spin_polarisation_at_fermi_level_percent": -77, "with_spin_orbit": {"sizes_of_spin_moments_μB": {"Cr": 2.83, "Co": 1.72, "Ir": 0.5}, "net_spin_moment_μB_per_formula_unit": 0.72}, "without_it_on_the_same_k_points": {"sizes_of_spin_moments_μB": {"Cr": 2.84, "Co": 1.75, "Ir": 0.51}, "net_spin_moment_μB_per_formula_unit": 0.75}, "list_of_orders": [{"order": "the ground state's order (spins opposed in none of the Co–Co pairs at 2.57 Å, all of the Co–Cr pairs at 2.60 Å and none of the Cr–Cr pairs at 3.71 Å)", "energy_meV_per_magnetic_atom": -220}, {"order": "spins opposed in none of the Co–Co pairs at 2.57 Å, half of the Co–Cr pairs at 2.60 Å and all of the Cr–Cr pairs at 3.71 Å", "energy_meV_per_magnetic_atom": -39}, {"order": "spins opposed in all of the Co–Co pairs at 2.57 Å, half of the Co–Cr pairs at 2.60 Å and all of the Cr–Cr pairs at 3.71 Å (2.2 μB on Cr)", "energy_meV_per_magnetic_atom": -37}, {"order": "parallel spins (1.6 μB on Cr)", "energy_meV_per_magnetic_atom": 0}]}, "structure": {"cell": {"a": 3.636, "c": 3.712}, "sites": [["Cr", "1a", 0, 0, 0], ["Co", "2e", 0, 0.5, 0.5], ["Ir", "1c", 0.5, 0.5, 0]], "relaxed_in": "r²SCAN", "starting_structure": "a calculated one from the Alexandria database"}, "ground_state": {"method": "r²SCAN", "program": "dft", "energy_above_hull_meV_per_atom": 93}, "notes_on_the_results": {"notes": ["By their coarse meshes of k-points, the list's energies can be several meV off.", "The polarisation is averaged over about 0.1 eV, and is negative since it favours the minority spin.", "Spins are parallel out to 2.57 Å, and opposed in all of the Co–Cr pairs at 2.60 Å and in none of the Co–Co pairs at 3.64 Å.", "This is the lowest state found from 22 collinear starts. The list's distances and energies, per Cr or Co atom, are from rougher runs with fewer k-points, on one structure close to the final one. With the two compared states relaxed and with the full k-points, this state lies 208 meV per Cr or Co atom below parallel spins. The list leaves out further states, from −37 up."]}}